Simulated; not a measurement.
{"formula": "Ca6Au2NS", "space_group": "P2_1/c", "property": "electric field gradients and quadrupole couplings", "method": {"name": "r²SCAN+rVV10", "program": "dft", "known_error": "These runs use's own PAW data, which differ from the ground state's."}, "notes": ["The gradients are for atoms at rest. Vzz is the tensor's principal value of largest size. A coupling is the size of eQVzz/h, for the isotope's tabulated quadrupole moment Q (Stone, IAEA, INDC(NDS)-0833, 2021). A site's number counts its element's sites in the structure's order.", "Spin–orbit coupling is left out, which can move the gradients at and beside Au. In our tests it moved some heavy elements' by next to nothing, and Bi's in Bi₂Se₃ by over half."], "caution": "Some of these results are doubtful; see the notes after them.", "values": {"sites": {"Ca1": {"Vzz_1e21_V_per_m2": -5.66, "asymmetry": 0.2, "isotope": "43Ca", "quadrupole_coupling_size_MHz": 5.58, "highest_NQR_line_MHz": 1.19}, "Ca2": {"Vzz_1e21_V_per_m2": -5.23, "asymmetry": 0.17, "isotope": "43Ca", "quadrupole_coupling_size_MHz": 5.16, "highest_NQR_line_MHz": 1.1}, "Ca3": {"Vzz_1e21_V_per_m2": -5.01, "asymmetry": 0.15, "isotope": "43Ca", "quadrupole_coupling_size_MHz": 4.94, "highest_NQR_line_MHz": 1.06}, "Au": {"Vzz_1e21_V_per_m2": 12.3, "asymmetry": 0.93, "Vzz_axis": "at 60° to its shortest bond (to Ca)", "isotope": "197Au", "quadrupole_coupling_size_MHz": 163, "highest_NQR_line_MHz": 92.3}, "N": {"Vzz_1e21_V_per_m2": -0.42, "asymmetry": 0.84, "isotope": "14N", "quadrupole_coupling_size_MHz": 0.207, "highest_NQR_line_MHz": 0.198}, "S": {"Vzz_1e21_V_per_m2": -0.46, "asymmetry": 0.72, "isotope": "33S", "quadrupole_coupling_size_MHz": 0.773, "highest_NQR_line_MHz": 0.418}}}, "structure": {"cell": {"a": 6.841, "b": 7.308, "c": 11.989, "beta": 124.16}, "sites": [["Ca", "4e", 0.1385, 0.0247, 0.233], ["Ca", "4e", 0.2248, 0.7159, 0.049], ["Ca", "4e", 0.3362, 0.1812, 0.0467], ["Au", "4e", 0.2768, 0.0724, 0.7498], ["N", "2a", 0, 0, 0], ["S", "2d", 0.5, 0, 0.5]], "relaxed_in": "r²SCAN+rVV10", "starting_structure": "a calculated one from the Alexandria database"}, "ground_state": {"method": "r²SCAN+rVV10", "program": "dft", "energy_above_hull_meV_per_atom": 100, "magnetic_order": "none"}, "notes_on_the_results": {"notes": ["At Au, a coarser mesh of k-points changes the gradient by 9%.", "By Löwdin's projections in the DFT code, Au's d orbitals hold 9.71 electrons, and dxy + dx²−y² − (dxz + dyz)/2 − dz² is 0.00, with z along the axis of Vzz. These counts move charge from anions to cations, so they compare only between sites with like neighbours, and to about 0.03 electron. A positive imbalance makes Vzz more positive, but uneven p orbitals, which aren't counted, often outweigh it.", "The gradient at Au is less sure than the known error says. Those of linear gold(I) were 11 to 38% too small, and those of square-planar gold(III) up to 1.9 mm/s off, most of all where the measured one is near zero.", "At Ca1, Ca2, Ca3, N and S, a coarser mesh of k-points may change the gradient by up to a quarter, or by 0.04 × 10²¹ V/m² where it is small.", "Where the asymmetry is near 1, Vzz's sign and axis say little."]}, "run_times": {"this_property": ["r²SCAN+rVV10 single point with electric field gradients (20 atoms, 420 k-points): 3.4 min on 16 vCPUs (Intel Xeon).", "r²SCAN+rVV10 single point with electric field gradients on a coarser k-mesh as a check (20 atoms, 200 k-points): 2.5 min on 4 vCPUs (Intel Xeon).", "r²SCAN+rVV10 single point (20 atoms, 200 k-points): 18 s on 16 vCPUs (AMD EPYC).", "Together these used 70 vCPU-minutes."]}}